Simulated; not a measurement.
{"formula": "CuAlTeSe", "space_group": "Cc", "property": "point defect", "of": {"defect": "Se on Te's site"}, "method": {"name": "r²SCAN supercell at one k-point, searched from several starting structures in PBEsol, corrected for its size, and set against HSE06's band edges", "program": "VASP 6.6.1, with our DFT code for the band edges and the permittivity, and pydefect 0.10.1 for the correction"}, "notes": ["Charges from +2 to −2 were calculated, in a supercell of 48 atoms whose images lie 10.8 Å apart. There, at one mean-value k-point, away from Γ, VASP relaxed 17 defect structures with PBEsol, and then, with r²SCAN, the best at each charge that the defect held. A relaxation stops, often at its first step in the second functional, once it is predicted to gain under 4 meV more in the first or 8 meV in the second, and that gain is counted. One that runs out of steps may have up to 50 meV left. The size correction (after Kumagai and Oba) uses a static permittivity of 9.6 to 9.9 by axis.", "The band edges are HSE06's, by our DFT code, 2.2 eV apart. Aligned by the mean electrostatic potential, HSE06's valence-band top lies 0.59 eV below r²SCAN's, and its conduction-band bottom 0.06 eV above r²SCAN's, whose gap is 1.52 eV with the supercell's settings. These values leave out spin–orbit coupling, which narrows the ground state's gap by 0.05 eV. Unless it is said below, a deep level stays put while those edges move, so its depth changes by that edge's shift.", "An electron that might trap itself beside it wasn't sought. Only the nearest neighbours are listed, so longer bonds may be left out.", "The remaining notes are on the crystal's structure and ground state.", "r²SCAN puts Cu's and Ag's filled d levels too high, so such a compound's gap is typically 0.6 to 1.1 eV too narrow, and can close."], "caution": "Some of these results are doubtful; see the notes after them.", "structure": {"cell": {"a": 8.228, "b": 8.225, "c": 7.037, "beta": 124.99}, "sites": [["Cu", "4a", 0, 0.1375, 0], ["Al", "4a", 0.0245, 0.3869, 0.499], ["Te", "4a", 0.1355, 0.1218, 0.7498], ["Se", "4a", 0.1385, 0.3758, 0.2491]], "relaxed_in": "r²SCAN", "starting_structure": "a calculated one from the Open Quantum Materials Database"}, "values": {"stable_charges": null, "transition_levels": null, "formation_energy_with_fermi_level_at_valence_band_top_eV": null, "formation_energy_with_fermi_level_in_mid_gap_eV": null}, "ground_state": {"method": "r²SCAN", "program": "our DFT code", "energy_above_hull_meV_per_atom": 16, "magnetic_order": "none"}, "notes_on_the_results": {"notes": ["The defect's levels aren't settled, since at a charge of −2 the whole cell rearranged. Started from the same rearrangement, the perfect supercell gains nothing that matters in PBEsol, so the rearrangement is the defect's own, and reaches too far for this cell.", "The study goes on without counting those runs of the defect, so none of the numbers below is settled. The states that are counted give no level in the gap.", "At a charge of 0, it has 2 Al at 2.45 Å and 2 Cu at 2.47 Å, where Te had 2 Cu at 2.57 Å and 2 Al at 2.62 Å.", "Formation energy, not settled: 0.06 eV with the Fermi level in mid-gap (0.06 eV at the valence-band top and 0.06 eV at the conduction-band bottom), under the conditions of growth that favour the defect most, with chemical potentials, counted from the elements at 0 K, of −0.70 eV for Se and −0.05 eV for Te, in equilibrium with solid CuAlSe₂ from the Materials Project and solid CuAlTe₂ from the Materials Project. These energies put the crystal 16 meV per atom above its competing phases of other formulas, which is within the functional's error, so it is taken as level with them, which narrows the chemical potentials' range or fixes them.", "At a charge of −2 at least one starting structure didn't settle, or rearranged the whole cell, and is left out.", "These further numbers aren't settled. Another state at a charge of −2 isn't counted, since the whole cell rearranged. If it is counted, then by r²SCAN's own states, at 0, −1 and −2, the uncounted state at a charge of −2 misses being stable by 0.22 eV."], "on_the_method": {"known_error": "This sort of defect wasn't checked systematically, but donors' levels deeper than 0.1 eV were 0.4 eV from measured ones on average, and anion vacancies' 0.6 eV; formation energies were 0.5 eV off for Schottky and Frenkel pairs, nearly all in halides, and a like calculation of neutral oxygen vacancies was 0.8 eV off."}}, "run_times": {"this_property": ["Our DFT code, r²SCAN single point (8 atoms, 60 k-points): 10 s on 4 vCPUs (Intel Xeon).", "Our DFT code, HSE06 single point with band energies (8 atoms, 60 k-points, bands at 3 k-points): 89 s on 16 vCPUs (Intel Xeon).", "Our DFT code, r²SCAN single point with band energies (8 atoms, 100 k-points, bands at 4 k-points): 20 s on 4 vCPUs (Intel Xeon).", "Our DFT code, r²SCAN DFPT Γ-point phonons, permittivity and Born charges with their ground state (8 atoms, 75 k-points, 320-point k-mesh for the density and further k-points of its own for the field's response): 83 s on 16 vCPUs (AMD EPYC).", "pydefect, finite-size charge corrections, 16 runs: 2 to 3 s each on 4 vCPUs (Intel Xeon), summing to 33 s.", "Its runs, timed or not, include those on the perfect crystal, and any on an element, but not those behind its hull of competing phases."]}}